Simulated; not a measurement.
{"formula": "HfTi2N", "space_group": "Cmmm", "property": "shifts of the vibrations at Γ with pressure", "method": {"name": "harmonic modes at Γ, from force constants by perturbation theory in r²SCAN, in cells with 2% less and more volume, with the shape and atoms relaxed", "program": "The DFT code, with our own scripts for the modes and their slopes", "known_error": "In our only test on a metal, Sb, the slope was nearly twice the measured one, while in 14 insulators without moments, half of 62 measured slopes, all under 10 cm⁻¹ per GPa, were met within 0.4."}, "notes": ["A Grüneisen parameter is −d ln ν/d ln V, and a slope is that times the frequency over the bulk modulus, both at zero pressure and 0 K.", "In our tests, two codes' Grüneisen parameters differed by up to 0.15 for lines above 170 cm⁻¹, and mostly by up to 0.4 for those from 90 to 150, and none under 90 was compared. For a line near 90 cm⁻¹ that pressure softens fast, they were −5.9 and −4.4.", "In our tests on 20 non-magnetic metals in r²SCAN, 1.5 times the k-points along each axis changed the highest line's Grüneisen parameter by 3% or less in 18, and by 10 and 14% in the other two.", "The k-points can move a metal's low modes far: in our tests a denser mesh raised one by half in one metal, and made a large imaginary one real in another.", "The values leave out spin–orbit coupling."], "caution": "Some of these results are doubtful; see the notes after them.", "structure": {"cell": {"a": 4.6, "b": 8.459, "c": 3.047}, "sites": [["Hf", "2a", 0, 0, 0], ["Ti", "4j", 0, 0.3385, 0.5], ["N", "2b", 0.5, 0, 0]], "relaxed_in": "r²SCAN", "starting_structure": "a calculated one, made by putting other elements into a structure from the Materials Project or the Crystallography Open Database and relaxing it with the learned potential PET-OMat"}, "values": {"highest_mode_slope_cm-1_per_GPa": 4.5, "highest_mode_gruneisen_parameter": 1.09, "least_gruneisen_parameter_of_modes_from_50_cm-1": 0.65, "modes": [{"frequency_cm-1": 149, "symmetry": "B2u", "allowed_in": "infrared", "gruneisen_parameter": 2.1, "slope_cm-1_per_GPa": 1.9, "kinetic_energy_and_motion": "Ti 55%, Hf 38%"}, {"frequency_cm-1": 194, "symmetry": "B1u", "allowed_in": "infrared", "gruneisen_parameter": 0.96, "slope_cm-1_per_GPa": 1.2, "kinetic_energy_and_motion": "Ti 56%, Hf 38%"}, {"frequency_cm-1": 209, "symmetry": "B3u", "allowed_in": "infrared", "gruneisen_parameter": 1.45, "slope_cm-1_per_GPa": 1.9, "kinetic_energy_and_motion": "Ti 64%, Hf 35%"}, {"frequency_cm-1": 238, "symmetry": "B3g", "allowed_in": "Raman", "gruneisen_parameter": 1.24, "slope_cm-1_per_GPa": 1.9, "kinetic_energy_and_motion": "Ti 100%"}, {"frequency_cm-1": 264, "symmetry": "B1g", "allowed_in": "Raman", "gruneisen_parameter": 1.49, "slope_cm-1_per_GPa": 2.5, "kinetic_energy_and_motion": "Ti 100%"}, {"frequency_cm-1": 340, "symmetry": "Ag", "allowed_in": "Raman", "gruneisen_parameter": 0.65, "slope_cm-1_per_GPa": 1.4, "kinetic_energy_and_motion": "Ti 100%"}, {"frequency_cm-1": 474, "symmetry": "B3u", "allowed_in": "infrared", "gruneisen_parameter": 1.41, "slope_cm-1_per_GPa": 4.2, "kinetic_energy_and_motion": "N 95%"}, {"frequency_cm-1": 566, "symmetry": "B2u", "allowed_in": "infrared", "gruneisen_parameter": 1.17, "slope_cm-1_per_GPa": 4.2, "kinetic_energy_and_motion": "N 88%; stretches Ti–N"}, {"frequency_cm-1": 644, "symmetry": "B1u", "allowed_in": "infrared", "gruneisen_parameter": 1.09, "slope_cm-1_per_GPa": 4.5, "kinetic_energy_and_motion": "N 89%; stretches Ti–N"}], "bulk_modulus_GPa": 157, "percent_change_of_axes_for_1_percent_of_volume": {"a": 0.32, "b": 0.37, "c": 0.31}}, "ground_state": {"method": "r²SCAN", "program": "dft", "energy_above_hull_meV_per_atom": 0, "magnetic_order": "none"}, "notes_on_the_results": {"notes": ["If it's really a metal, free electrons largely hide the infrared lines.", "A separate calculation of its harmonic spectrum, by frozen waves, found no imaginary mode at its own wavevectors."]}, "run_times": {"this_property": ["r²SCAN relaxation in a fixed cell, 6 runs (4 atoms, 3,672 k-points): from 8 s to 29 s (both of those: 1 step) on 16 vCPUs, summing to 98 s.", "r²SCAN DFPT Γ-point phonons with their ground state, 3 runs (4 atoms, 3,456 k-points): 4.3 to 5.6 min each on 16 vCPUs, summing to 15 min.", "Together these used 4.4 vCPU-hours."]}}